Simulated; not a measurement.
{"formula": "Ra3MnO5", "space_group": "I4/mcm", "property": "band gap", "method": {"name": "HSE06, without phonons or spin–orbit coupling, but for the values that name the coupling", "program": "dft", "known_error": "In our tests on 44 magnetic insulators of 3d metals, HSE06 missed the measured gap, mostly an edge of absorption, by 0.7 eV on average, and was usually too wide."}, "notes": ["HSE06's band edges were sought on its k-mesh, at points where the ground state's bands lie at or near their edges, and where its own levels pointed to a narrower gap. So a place that symmetry doesn't fix is usually taken from those bands, and is only rough.", "Excitations within a partly filled d shell can absorb light far below this gap.", "That is with the moments along c, and is only an estimate, since a magnet's band edges may be other states in the two methods.", "Coordinates of k are in the reciprocal axes of the conventional cell.", "The remaining notes are on the crystal's structure and ground state.", "Nearly all the compounds of Ra from which the hull is built are copies of like elements' compounds, so a missing competing phase is likelier than usual.", "r²SCAN+U can choose the wrong magnetic order, or give one to a crystal that really has none."], "structure": {"cell": {"a": 7.462, "c": 12.147}, "sites": [["Ra", "4a", 0, 0, 0.25], ["Ra", "8h", 0.179, 0.679, 0], ["Mn", "4b", 0, 0.5, 0.25], ["O", "4c", 0, 0, 0], ["O", "16l", 0.1271, 0.6271, 0.3463]], "relaxed_in": "r²SCAN+U (U = 1.7 eV on Mn)", "starting_structure": "a guess, made by putting other elements into another crystal's structure, with its cell estimated from like compounds, by learned potentials and a fit to DFT's volumes"}, "values": {"band_gap_eV": 2.69, "gap_type": "indirect, but nearly direct", "valence_top_at": "Γ", "conduction_bottom_at": "near k = (0.5, 0, 0)", "least_direct_gap_eV": 2.72, "least_direct_gap_at": "near k = (0.16, 0.11, 0)", "band_gap_with_spin_orbit_eV": 2.67, "sizes_of_the_largest_moments_within_atomic_spheres_μB": {"Mn": 2.37}}, "ground_state": {"method": "r²SCAN+U", "program": "dft", "energy_above_hull_meV_per_atom": 34, "band_gap_eV": 1.3, "band_gap_with_spin_orbit_eV": 1.29, "magnetic_order": "antiferromagnetic"}, "notes_on_the_results": {"notes": ["The gap with spin–orbit coupling is HSE06's, less the 0.02 eV that the coupling takes from the gap in r²SCAN+U on this structure."]}, "run_times": {"this_property": ["HSE06 single point with band energies (18 atoms, 16 k-points, bands at 3 k-points, spin-polarised): 60 s on 32 vCPUs (Intel Xeon)."]}}